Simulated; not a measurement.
{"formula": "Cd4OS3", "space_group": "Pmn2_1", "property": "point defect", "of": {"defect": "S on O's site"}, "method": {"name": "r²SCAN supercell at one k-point, searched from several starting structures in PBEsol, corrected for its size, and set against HSE06's band edges", "program": "VASP 6.6.1, with our DFT code for the band edges and the permittivity, and pydefect 0.10.1 for the correction"}, "notes": ["Charges from +2 to −2 were calculated, in a supercell of 48 atoms whose images lie 9.5 Å apart. There, at one mean-value k-point, away from Γ, VASP relaxed 17 defect structures with PBEsol, and then, with r²SCAN, the best at each charge that the defect held. A relaxation stops, often at its first step in the second functional, once it is predicted to gain under 4 meV more in the first or 8 meV in the second, and that gain is counted. One that runs out of steps may have up to 50 meV left. The size correction (after Kumagai and Oba) uses a static permittivity of 9.5 to 10.3 by axis.", "O₂ is taken as no richer than at 1000 K and 1 bar, and all else is at 0 K.", "An electron that might trap itself beside it wasn't sought. Only the nearest neighbours are listed, so longer bonds may be left out.", "The remaining notes are on the crystal's structure and ground state.", "The gap of an oxide of Zn, Cd, In or tetravalent Sn in r²SCAN is often half the real one."], "caution": "Some of these results are doubtful; see the notes after them.", "values": {"host_band_gap_eV": 1.77, "stable_charges": [0], "transition_levels": [], "formation_energy_with_fermi_level_at_valence_band_top_eV": {"0": 0.1}, "formation_energy_with_fermi_level_in_mid_gap_eV": 0.1, "growth_for_these_energies": {"favours_the_defect": "most", "chemical_potentials_from_elements_at_0_K_eV": {"S": -1.0, "O": -1.9}, "in_equilibrium_with": ["the phases into which the crystal would decompose, in its place", "solid CdO from the Materials Project", "solid CdS from the Materials Project"]}}, "structure": {"cell": {"a": 8.03, "b": 6.96, "c": 6.507}, "sites": [["Cd", "2a", 0, 0.1262, 0], ["Cd", "2a", 0, 0.8214, 0.4485], ["Cd", "4b", 0.2285, 0.6793, 0.0023], ["O", "2a", 0, 0.8263, 0.1096], ["S", "2a", 0, 0.1543, 0.6091], ["S", "4b", 0.2465, 0.3294, 0.1117]], "relaxed_in": "r²SCAN", "starting_structure": "a calculated one from the Alexandria database"}, "ground_state": {"method": "r²SCAN", "program": "our DFT code", "energy_above_hull_meV_per_atom": 37, "magnetic_order": "none"}, "notes_on_the_results": {"notes": ["Aligned by the mean electrostatic potential, HSE06's valence-band top lies 0.43 eV below r²SCAN's, and its conduction-band bottom 0.21 eV above r²SCAN's, whose gap is 1.13 eV with the supercell's settings. Unless it is said below, a deep level stays put while those edges move, so its depth changes by that edge's shift.", "The defect is neutral at every Fermi level, with no level in the gap.", "At a charge of 0, it has 4 Cd at 2.49 Å, where O had 4 Cd at 2.21 Å.", "These energies put the crystal 37 meV per atom above its competing phases of other formulas, so it is taken as level with them, which narrows the chemical potentials' range or fixes them.", "With the Fermi level at the valence-band top, the formation energy is 2.08 eV at a charge of +2 and 3.30 eV at +1. By these runs those charges are never stable, and in a larger cell the defect may not keep them."], "on_the_method": {"known_error": "This sort of defect wasn't checked systematically, but donors' levels deeper than 0.1 eV were 0.4 eV from measured ones on average, and anion vacancies' 0.6 eV; formation energies were 0.5 eV off for Schottky and Frenkel pairs, nearly all in halides, and a like calculation of neutral oxygen vacancies was 0.8 eV off."}}, "run_times": {"this_property": ["Our DFT code, r²SCAN single point (16 atoms, 36 k-points): 18 s on 4 vCPUs (AMD EPYC).", "Our DFT code, HSE06 single point (16 atoms, 54 k-points): 3.5 min on 16 vCPUs (AMD EPYC).", "Our DFT code, r²SCAN single point with band energies (16 atoms, 54 k-points, bands at 4 k-points): 21 s on 4 vCPUs (AMD EPYC).", "Our DFT code, r²SCAN DFPT Γ-point phonons, permittivity and Born charges with their ground state (16 atoms, 72 k-points, 336-point k-mesh for the density and further k-points of its own for the field's response): 6.7 min on 16 vCPUs (AMD EPYC).", "pydefect, finite-size charge corrections, 16 runs: 2 to 3 s each on 4 vCPUs (AMD EPYC), summing to 41 s.", "Its runs, timed or not, include those on the perfect crystal, and any on an element, but not those behind its hull of competing phases."]}}